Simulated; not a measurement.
{"formula": "K2Au2NpSe4", "space_group": "C2/m", "property": "magnetic ground state among collinear orders", "method": {"name": "r²SCAN+rVV10", "program": "dft", "known_error": "On compounds of Ce, Yb and the actinides in our tests, it told rightly whether a magnet has a net moment or is an antiferromagnet in 29 of 41, and gave moments to 30 of 43 that have no magnetic order."}, "notes": ["The moments are spins alone, and a site's is that within a sphere whose radius is about 0.4 of its atom's shortest bond.", "A label such as Se1 counts that element's sites, in the structure's order.", "The values with spin–orbit coupling rest on a further run, with no atom moved and the spins started along c. All the others leave it out. A small change in an actinide's spin doesn't show that the coupling matters little.", "A partly filled 5f shell has several states in r²SCAN, and a calculation can end in one that is up to 0.1 eV per atom above the lowest, with another gap and another ranking of the magnetic orders.", "The moments on neptunium are the spins alone, without the orbital moment, which opposes the spin and is usually as large or larger. The real moments on neptunium, and their order, may be quite different, or they may vanish.", "The fillings of the 5f orbitals in these states weren't compared, so some of the difference between them may not be a coupling of the spins.", "r²SCAN puts the filled 5f levels of neptunium too high and the empty ones too low, so the real gap may be much wider than r²SCAN's.", "The ground state's band edges weren't searched for again with spin–orbit coupling, so its gap with that may be too wide. The ground state's two gaps alone don't show whether spin–orbit coupling has inverted the bands.", "With spin–orbit coupling a gap in r²SCAN+rVV10 is usually too narrow, unless the bands are inverted, so it needn't be nearer the real one than the gap without."], "caution": "Some of these results are doubtful; see the notes after them.", "values": {"magnetic_order": "antiferromagnetic", "kind_of_order_is_decided_in_this_method": true, "net_moment_μB_per_formula_unit": 0.0, "site_moments_μB": {"Np": [3.13, -3.13], "Se1": [0.05, -0.05]}, "with_spin_orbit": {"sizes_of_spin_moments_μB": {"Np": 2.95}, "net_spin_moment_μB_per_formula_unit": 2.88}, "without_it_on_the_same_k_points": {"sizes_of_spin_moments_μB": {"Np": 3.13}, "net_spin_moment_μB_per_formula_unit": 0.0}, "list_of_orders": [{"order": "the ground state's order (spins opposed in all of the Np–Np pairs at 4.15 Å, half at 7.79 Å and all at 7.93 Å)", "energy_meV_per_magnetic_atom": -77}, {"order": "spins opposed in all of the Np–Np pairs at 4.15 Å, half at 7.79 Å and none at 7.93 Å", "energy_meV_per_magnetic_atom": -76}, {"order": "parallel spins", "energy_meV_per_magnetic_atom": 0}, {"order": "spins opposed in none of the Np–Np pairs at 4.15 Å, all at 7.79 Å and none at 7.93 Å", "energy_meV_per_magnetic_atom": 1.3}]}, "structure": {"cell": {"a": 15.067, "b": 4.165, "c": 7.906, "beta": 110.29}, "sites": [["K", "4i", 0.1335, 0, 0.5788], ["Au", "4i", 0.3222, 0, 0.0104], ["Np", "2a", 0, 0, 0], ["Se", "4i", 0.1961, 0, 0.2093], ["Se", "4i", 0.4905, 0, 0.247]], "relaxed_in": "r²SCAN+rVV10", "starting_structure": "a calculated one from the Alexandria database"}, "ground_state": {"method": "r²SCAN+rVV10", "program": "dft", "energy_above_hull_meV_per_atom": 38}, "notes_on_the_results": {"notes": ["By their coarse meshes of k-points, the list's energies can be several meV off.", "Spins are opposed in all of the Np–Np pairs at 4.17 Å. The spins form alternating (1 1 −1) layers, 3.7 Å apart.", "This is the lowest state found from six collinear starts. The list's distances and energies, per Np, are from rougher runs with fewer k-points, on the structure relaxed from parallel spins. With the two compared states relaxed and with the full k-points, this state lies 80 meV per Np below parallel spins. The list leaves out further states, from +69 up."]}}